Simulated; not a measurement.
{"conductor": "TiB2 (AlB2 type)", "boundary": "(31-41) twin boundary", "disorientation_deg": 37, "series": ["The resistance of grain boundaries in TiB2 (AlB2 type): twins by 180° about the boundary's normal", "The resistance of the (31-41) twin boundary in AlB2 type conductors"], "method": "Landauer transmission at zero bias between two semi-infinite perfect crystals, from plane-wave PAW DFT in our DFT code, in r²SCAN, PBEsol and LDA, all on one structure. The junction's potential comes from a slab of 285 atoms, with about 25 Å or more of each crystal, k-points that span 57 Å or more, Fermi–Dirac occupations at 300 K and no search for lower electronic states. Each crystal's potential comes from a bulk run of its own. The plane waves fade out smoothly around 360 eV in r²SCAN, 330 eV in PBEsol and 360 eV in LDA. The conductance per area, G, is averaged over the electrons' energies at 300 K, with the atoms at rest, and is summed over 2,026 inequivalent k-points in r²SCAN, which the program refined. With G₁ and G₂ the perfect crystals' ballistic conductances, the specific resistance is 1/G − (1/G₁ + 1/G₂)/2, a formula that takes the arriving electrons' directions to be randomised. G is both spins' sum, as if they mixed freely in the crystals. 1 fΩ m² is 10⁻¹⁵ Ω m². In r²SCAN, PBEsol and LDA we left out the program's second self-consistent run, at 300 K and on refined k-points.", "structure_found_by": "The clean boundary is flat, ordered and at 0 K. 308 trials on interatomic potentials, ranked by the learned potential PET-MAD, proposed its forms, at the crystal's own composition. r²SCAN relaxed the best in a periodic bicrystal, whose boundaries are about 12 Å apart, and this is the lowest that ended soundly, or the simplest that ties with it. It was then set between two perfect crystals at r²SCAN's lattice, which were held at the offset of that bicrystal's grains, and r²SCAN relaxed the 18 Å between them again, in a slab with about 7 Å or more of each.", "tests": "On 15 ordered grain boundaries in 11 conductors, 25 Å of each crystal in the slab changed the resistance by at most 0.5%. Relaxing a region about 10 Å thicker around each of those boundaries changed its resistance by at most 2%. As a second code, SIESTA with TBtrans repeated 200 of our smaller ordered boundaries in PBEsol, on the same structures and by the same formula. Of those, 95 had a guest, and 183 were drawn at random. It gave no result on 2 more. Our DFT code's whole resistance differed from SIESTA's by a median 1.3%, and by at most 20%.", "lab_check": "We found no usable measurement of the resistance of a boundary or fault in such a compound. On elemental metals' clean boundaries this method missed its lab check, as in earlier studies, since real polycrystals resisted up to several times as much.", "doubts": ["Some of these results are doubtful; see the notes after them."], "results": {"r²SCAN": {"specific_resistance_fOhm_m2": 4.02, "conductance_per_fOhm_m2": 0.145, "perfect_crystal's_ballistic_conductance_per_fOhm_m2": 0.347, "percent_of_channels_reflected": 58.3, "specific_resistance_by_spin_fOhm_m2": {"up": 8.59, "down": 7.5}, "program's_estimate_of_the_k_sum's_error_in_the_conductance_percent": 0.9}, "PBEsol": {"specific_resistance_fOhm_m2": 3.76, "conductance_per_fOhm_m2": 0.1498, "perfect_crystal's_ballistic_conductance_per_fOhm_m2": 0.343, "percent_of_channels_reflected": 56.4, "specific_resistance_by_spin_fOhm_m2": {"up": 7.5, "down": 7.5}, "program's_estimate_of_the_k_sum's_error_in_the_conductance_percent": 0.9}, "LDA": {"specific_resistance_fOhm_m2": 3.75, "conductance_per_fOhm_m2": 0.1501, "perfect_crystal's_ballistic_conductance_per_fOhm_m2": 0.343, "percent_of_channels_reflected": 56.3, "specific_resistance_by_spin_fOhm_m2": {"up": 7.48, "down": 7.48}, "program's_estimate_of_the_k_sum's_error_in_the_conductance_percent": 0.9}}, "range_across_methods_as_percent_of_their_mean": 7.0, "resistivity_that_one_such_boundary_across_a_line_every_10_nm_would_add_uOhm_cm": {"r²SCAN": 40.2, "PBEsol": 37.6, "LDA": 37.5}, "copper_calculated_likewise": {"boundary": "Σ5 (210)[001] symmetric tilt boundary", "specific_resistance_fOhm_m2": {"r²SCAN": 0.142, "PBEsol": 0.14, "LAK": 0.146}, "this_boundary's_over_that": {"r²SCAN": 28, "PBEsol": 27}}, "the_boundary": {"about": "In r²SCAN, for the clean boundary in the periodic bicrystal. A bond joins unlike atoms within 2.97 Å. An atom is disturbed if its neighbours lie, as a root mean square, over a tenth of the shortest bond from their places in either grain.", "lattice_constants_A": [3.025, 3.025, 3.222], "energy_J_m2": 3.617, "excess_volume_A3_per_A2": 0.22, "repeat's_area_A2": 36.0, "the_boundary's_plane_is": "no mirror or glide plane", "disturbed_atoms_per_nm2": 55.5, "net_bonds_missing_per_nm2": 11.1, "shortest_distances_A": {"bicrystal": {"B–B": 1.69, "B–Ti": 2.17, "Ti–Ti": 2.35}, "bulk": {"B–B": 1.75, "B–Ti": 2.38, "Ti–Ti": 3.02}}}, "its_electrons": {"method": "r²SCAN", "percent_reflected_at_0.15_eV_below_the_Fermi_level_at_it_and_0.15_eV_above": [57, 58, 61], "least_and_most_Bader_charge_e": {"between_the_crystals": {"B": [-0.86, -0.5], "Ti": [1.24, 1.57]}, "in_the_lower_crystal": {"B": -0.77, "Ti": 1.54}}, "least_and_most_moment_muB": {"B": [-0.01, 0.0], "Ti": [-0.26, 0.0]}}, "structure": {"repeat_in_the_plane_A": [[4.4195, 0.0, 0.0], [-1.5931, 8.151, 0.0]], "lower_crystal": {"fills_the_heights_below_A": 3.628, "vectors_A": [[4.4195, 0.0, 0.0], [-1.5931, 8.151, 0.0], [-2.3492, 2.0883, 0.7087]], "atoms_A": [["Ti", 1.97, 7.293, 6.109], ["B", 1.831, 9.1, 7.645], ["B", 0.796, 7.775, 8.117]]}, "atoms_between_A": [["B", 0.04, 3.397, 3.867], ["Ti", 0.176, 1.029, 3.981], ["B", -1.275, 6.81, 4.1], ["B", 2.111, 5.483, 4.576], ["Ti", 2.245, 3.118, 4.695], ["B", 2.386, 0.748, 4.81], ["B", -0.239, 7.571, 5.278], ["Ti", -0.099, 5.201, 5.397], ["B", 0.035, 2.84, 5.525], ["B", 3.417, 1.515, 5.988], ["Ti", 1.974, 7.294, 6.112], ["B", 2.115, 4.921, 6.234], ["B", 1.069, 3.602, 6.712], ["Ti", 1.202, 1.233, 6.816], ["B", -0.233, 7.003, 6.923], ["B", 3.162, 5.673, 7.425], ["Ti", 3.273, 3.319, 7.545], ["B", 3.408, 0.961, 7.634], ["B", 0.798, 7.774, 8.081], ["Ti", 0.959, 5.395, 8.243], ["B", 1.055, 3.055, 8.381], ["B", -0.009, 1.738, 8.829], ["Ti", -1.416, 7.49, 8.911], ["B", 3.179, 5.108, 9.101], ["B", 2.11, 3.791, 9.594], ["Ti", 2.187, 1.45, 9.641], ["B", 0.822, 7.199, 9.695], ["B", -0.132, 5.87, 10.281], ["Ti", -0.122, 3.53, 10.426], ["B", -0.105, 1.213, 10.485], ["B", 1.765, 7.949, 10.928], ["Ti", 2.175, 5.56, 11.14], ["B", 2.04, 3.194, 11.253], ["Ti", -0.449, 7.847, 11.41], ["B", 0.916, 1.928, 11.676], ["B", 0.144, 5.778, 12.074], ["B", 1.399, 7.138, 12.557], ["Ti", 3.052, 1.394, 12.602], ["B", 2.694, 3.724, 12.765], ["B", -0.683, 4.956, 13.29], ["B", 0.782, 1.547, 13.448], ["Ti", -0.798, 7.239, 13.641], ["B", 1.768, 2.884, 13.996], ["Ti", 1.552, 5.236, 14.112], ["B", 1.456, 7.626, 14.236], ["B", 4.104, 0.811, 14.665], ["Ti", -0.451, 3.158, 14.792], ["B", -0.623, 5.482, 14.969], ["B", 0.439, 6.836, 15.446], ["Ti", 1.896, 1.08, 15.519], ["B", 1.761, 3.424, 15.651], ["B", 2.777, 4.745, 16.142], ["Ti", 2.639, 7.128, 16.267], ["B", 4.102, 1.355, 16.344], ["B", 0.716, 2.672, 16.832], ["Ti", 0.576, 5.031, 16.962], ["B", 0.433, 7.407, 17.085], ["B", 3.066, 0.586, 17.54], ["Ti", 2.925, 2.947, 17.666], ["B", 2.786, 5.313, 17.791], ["B", -0.598, 6.641, 18.264], ["Ti", 0.854, 0.864, 18.37], ["B", 0.717, 3.228, 18.49], ["B", 1.751, 4.552, 18.969], ["Ti", 1.611, 6.924, 19.083], ["B", 3.066, 1.141, 19.199], ["B", -0.319, 2.465, 19.673], ["Ti", -0.459, 4.832, 19.798], ["B", -0.599, 7.203, 19.913], ["B", 2.031, 0.377, 20.382], ["Ti", 1.891, 2.746, 20.503], ["B", 1.751, 5.114, 20.622], ["B", 2.786, 6.441, 21.094], ["Ti", 4.237, 0.658, 21.211], ["B", -0.316, 3.025, 21.329]], "upper_crystal": {"fills_the_heights_above_A": 21.566, "vectors_A": [[-4.4195, 0.0, 0.0], [1.5931, -8.151, 0.0], [2.3492, -2.0883, 0.7087]], "atoms_A": [["Ti", 0.856, 0.858, 18.377], ["B", 0.996, -0.949, 19.912], ["B", 2.031, 0.376, 20.385]]}}, "notes_on_the_results": {"doubts": ["In PBEsol and LDA: the program warned of lost moment."]}, "run_times": ["r²SCAN relaxation between two leads, in our DFT code (135 atoms): 449 s on 32 vCPUs (AMD EPYC 9755).", "r²SCAN transmission in our DFT code (285 atoms): 1,095 s on one H100.", "PBEsol transmission in our DFT code (285 atoms): 876 s on one H100.", "LDA transmission in our DFT code (285 atoms): 769 s on one H100."]}